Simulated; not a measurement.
{"formula": "BaLa2O4", "space_group": "Cmcm", "property": "band gap under pressure", "method": {"name": "r²SCAN, from cells of slightly less and more volume with the shape and atoms relaxed, at 0 K", "program": "dft", "known_error": "In our tests of r²SCAN on nine mostly stiff crystals without moments, the gap's dE/d ln V was on average 1.0 eV from the measured one and its dE/dP 7 meV per GPa, though a soft crystal's error per GPa can be many times that."}, "notes": ["The remaining notes are on the crystal's structure and ground state.", "The gap in r²SCAN is typically 20 to 30% too narrow, by our tests."], "caution": "The crystal's structure or ground state is in some doubt; see the notes after the results.", "values": {"gap_slope_with_pressure_meV_per_GPa": -34.1, "gap_slope_with_log_volume_eV": 3.36, "least_direct_gap_slope_with_log_volume_eV": 2.9, "hydrostatic_bulk_modulus_GPa": 98.4}, "structure": {"cell": {"a": 3.632, "b": 12.032, "c": 11.789}, "sites": [["Ba", "4c", 0, 0.1131, 0.25], ["La", "8f", 0, 0.3674, 0.0729], ["O", "4a", 0, 0, 0], ["O", "4c", 0, 0.4585, 0.25], ["O", "8f", 0, 0.2628, 0.6053]], "relaxed_in": "r²SCAN", "starting_structure": "a calculated one from the Alexandria database"}, "ground_state": {"method": "r²SCAN", "program": "dft", "energy_above_hull_meV_per_atom": 40, "band_gap_eV": 3.06, "magnetic_order": "none"}, "notes_on_the_results": {"notes": ["With 2% less and more volume (steps of 0.02 in ln V), and the shape and atoms relaxed, the pressure changes by +2.07 and −1.87 GPa, which is a bulk modulus of 98.4 GPa. Each 1% of volume changes a by 0.32%, b by 0.26% and c by 0.42%.", "The r²SCAN gap changes by −66 meV when squeezed and by +68 meV when stretched, so dE/d ln V is 3.36 eV and dE/dP is −34.1 meV per GPa.", "The least direct gap changes by −57 meV when squeezed and by +58 meV when stretched, so its dE/d ln V is 2.90 eV and its dE/dP is −29.4 meV per GPa.", "The remaining notes are on the crystal's structure and ground state.", "The crystal lies 40 meV per atom above another structure of this formula, one from the Materials Project in space group Pnma."]}, "run_times": {"this_property": ["r²SCAN relaxation in a fixed cell, 6 runs (14 atoms, 180 k-points): from 12 s (2 steps) to 21 s (5 steps) on 16 vCPUs (AMD EPYC), summing to 1.8 min.", "r²SCAN single point with band energies, 3 runs (14 atoms, 48 k-points, bands at 31 k-points): 20 s each on 4 vCPUs (AMD EPYC), summing to 60 s.", "Together these used 32 vCPU-minutes."]}}